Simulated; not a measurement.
{"formula": "Sc2TiPd3", "space_group": "Cmmm", "property": "orbital make-up of the electronic states", "method": {"name": "r²SCAN, with Löwdin's projections of the states", "program": "our DFT code", "known_error": "In our tests on 61 crystals, our DFT code and VASP agreed within 0.05 eV on a centre and 1 point on a share nine times in ten, but another choice of orbitals often changes a share by 10 to 60% of itself, and typically moves a centre by 0.1 eV, or by 0.3 for an early metal's d and 0.7 for a metal's p."}, "notes": ["Our DFT code projects the states on free atoms' orbitals, made orthogonal by Löwdin's method, and our own script averages over energy, so counts and shares are approximate.", "A shell's centre is the mean energy of the middle 80% of its filled states, over all its element's atoms, and its marks are the means around their 10% and 90% points. Its count includes its share of the bonds, so a formally empty shell has one too.", "Energies are from the Fermi level, and states are counted down to −12 eV, or −17 for Sc 3d and Ti 3d. A shell may have gaps between its marks, so its centre is a mean and needn't be a level. Weight in a distant band can pull a mark far out, and the centre too.", "Densities of states are of both spins, and are converged to about 5%, except beside narrow peaks and in dips. Those at the Fermi level are averaged over about 0.1 eV, so beside a steep edge they take in its tail.", "The rest of the states lies in shells that aren't named, such as most elements' outer s, or in no orbital, as between the atoms. Most metals' empty p shells aren't projected on, so their neighbours' counts and shares take in part of that weight.", "The d shell of Sc is wide enough to take in part of the neighbours' states, so its weight in the filled states and at the Fermi level can be too high."], "values": {"filled_shells": {"Sc 3d": {"electrons_per_atom": 1.7, "centre_eV": -2.26, "lower_mark_eV": -4.6, "upper_mark_eV": -0.2}, "Ti 3d": {"electrons_per_atom": 2.8, "centre_eV": -2.37, "lower_mark_eV": -4.8, "upper_mark_eV": -0.2}, "Pd 4d": {"electrons_per_atom": 9.2, "centre_eV": -3.8, "lower_mark_eV": -4.8, "upper_mark_eV": -2.5}}, "states_at_the_fermi_level_per_eV_per_atom": 0.69, "mean_states_per_eV_per_atom_in_ranges_from_the_fermi_level": {"−1.5 to 0 eV": 0.58, "−0.3 to 0 eV": 0.74, "0 to 0.3 eV": 0.78, "0 to 1.5 eV": 1.3}, "shares_at_the_fermi_level_percent": {"Sc 3d": 32, "Ti 3d": 30, "Pd 4d": 14, "the rest": 24}, "states_at_the_fermi_level_per_eV_per_atom_of_its_element": {"Sc 3d": 0.67, "Ti 3d": 1.24, "Pd 4d": 0.19}}, "structure": {"cell": {"a": 4.539, "b": 14.317, "c": 3.198}, "sites": [["Sc", "4i", 0, 0.3301, 0], ["Ti", "2a", 0, 0, 0], ["Pd", "2c", 0.5, 0, 0.5], ["Pd", "4j", 0, 0.1446, 0.5]], "relaxed_in": "r²SCAN", "starting_structure": "a calculated one from the Alexandria database"}, "ground_state": {"method": "r²SCAN", "program": "our DFT code", "energy_above_hull_meV_per_atom": 49, "magnetic_order": "none"}, "notes_on_the_results": {"notes": ["Within 1.5 eV of the Fermi level the density of states, per eV and atom and averaged over about 0.1 eV, is highest (1.55) at +0.65 eV. Within 1.5 eV of the Fermi level it is lowest (0.43) at the lower end of that range."]}, "run_times": {"this_property": ["Our DFT code, r²SCAN single point with density of states (6 atoms, 704 k-points, 4,725-point k-mesh for the density of states): 30 s on 16 vCPUs (AMD EPYC)."]}}